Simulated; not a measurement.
{"formula": "CaSc2I6", "space_group": "P-1", "property": "altermagnetism and spin splitting", "method": {"name": "r²SCAN+rVV10", "program": "dft", "known_error": "Its classing of a given order agreed with a second analysis for all 137 antiferromagnets in our tests, so it is as sure as the calculated order and structure."}, "notes": ["These values belong to the calculated collinear order, which may well not be the real one, and another order would have others.", "The values leave out spin–orbit coupling.", "The remaining notes are on the crystal's structure and ground state.", "Without a U, the gap in r²SCAN+rVV10 of a compound with moments on an open d shell can be several times too narrow.", "r²SCAN+rVV10 can choose the wrong magnetic order, or give one to a crystal that really has none."], "caution": "The crystal's structure or ground state is in some doubt; see the notes after the results.", "values": {"is_altermagnet": false, "largest_spin_moment_within_a_sphere_μB": 0.66}, "structure": {"cell": {"a": 8.209, "b": 8.37, "c": 10.881, "alpha": 111.14, "beta": 99.86, "gamma": 105.04}, "sites": [["Ca", "2i", 0.0028, 0.2553, 0.0054], ["Sc", "2i", 0.3637, 0.2392, 0.3568], ["Sc", "2i", 0.3754, 0.7794, 0.3721], ["I", "2i", 0.0745, 0.9152, 0.3161], ["I", "2i", 0.0905, 0.4254, 0.322], ["I", "2i", 0.2945, 0.0937, 0.0447], ["I", "2i", 0.2959, 0.5987, 0.0471], ["I", "2i", 0.3643, 0.9266, 0.6542], ["I", "2i", 0.3807, 0.4265, 0.6434]], "relaxed_in": "r²SCAN+rVV10", "starting_structure": "a calculated one from the Alexandria database"}, "ground_state": {"method": "r²SCAN+rVV10", "program": "dft", "energy_above_hull_meV_per_atom": 12, "magnetic_order": "antiferromagnetic"}, "notes_on_the_results": {"notes": ["In the calculated order, spins are parallel out to 3.94 Å, and opposed in all of the Sc1–Sc1 pairs at 4.06 Å and in all of the Sc1–Sc2 pairs at 4.44 Å. An element's sites are numbered as they come in the structure. The real crystal's pattern can be another.", "It isn't an altermagnet, since a translation takes one spin's atoms to the other's, which makes the two spins' bands the same at every k-point. None of the orders that were searched is one.", "The remaining notes are on the crystal's structure and ground state.", "The crystal's relaxation began in space group C2/m with 9 atoms in the primitive cell, and didn't keep that symmetry.", "The pattern of the opposed spins is in doubt, since the order that was lowest in rougher runs seems to lack a change of structure by which the ground state gained.", "Against the structure on which the magnetic orders were first compared, the lowest one's relaxation strains the crystal by up to 1.8% and shifts atoms by up to 0.28 Å."]}}